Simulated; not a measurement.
{"formula": "C18H20N8NiO2", "space_group": "P-1", "property": "band gap", "method": {"name": "HSE06, without phonons or spin–orbit coupling, but for the values that name the coupling", "program": "dft", "known_error": ""}, "notes": ["If this gap lies between the filled and the empty d levels of Ni, HSE06 may overstate it, since in pyrite it sets such levels over 1 eV farther apart than GW does (Zhang and Jiang, 2021, Front. Chem. 9, 747972).", "Coordinates of k are in the reciprocal axes of the conventional cell."], "values": {"band_gap_eV": 3.6, "gap_type": "indirect", "valence_top_at": "zone-boundary point k = (0.5, 0, −0.5)", "conduction_bottom_at": "Γ", "least_direct_gap_eV": 3.73, "least_direct_gap_at": "Γ", "band_gap_with_spin_orbit_eV": 3.59}, "structure": {"cell": {"a": 4.464, "b": 10.247, "c": 10.603, "alpha": 110.41, "beta": 100.82, "gamma": 89.9}, "sites": [["Ni", "1a", 0, 0, 0], ["C", "2i", 0.0978, 0.1691, 0.1394], ["C", "2i", 0.1612, 0.6435, 0.4628], ["C", "2i", 0.1493, 0.8574, 0.4055], ["C", "2i", 0.2349, 0.0505, 0.897], ["C", "2i", 0.2617, 0.7983, 0.5171], ["C", "2i", 0.2992, 0.6435, 0.2503], ["C", "2i", 0.3213, 0.6134, 0.0106], ["C", "2i", 0.4031, 0.5686, 0.122], ["C", "2i", 0.4186, 0.5454, 0.8893], ["O", "2i", 0.4148, 0.1815, 0.452], ["N", "2i", 0.16, 0.2751, 0.2309], ["N", "2i", 0.2454, 0.5748, 0.3298], ["N", "2i", 0.2626, 0.7778, 0.2827], ["N", "2i", 0.3884, 0.0787, 0.8316], ["H", "2i", 0.0861, 0.3693, 0.5462], ["H", "2i", 0.1002, 0.1481, 0.6179], ["H", "2i", 0.1654, 0.8521, 0.6075], ["H", "2i", 0.1769, 0.6995, 0.0177], ["H", "2i", 0.2351, 0.9656, 0.4358], ["H", "2i", 0.2335, 0.4675, 0.2914], ["H", "2i", 0.2741, 0.5944, 0.5339], ["H", "2i", 0.3617, 0.8315, 0.2329], ["H", "2i", 0.3389, 0.2037, 0.37], ["H", "2i", 0.3515, 0.5811, 0.8039]], "relaxed_in": "r²SCAN+rVV10", "starting_structure": "a measured one from the Crystallography Open Database"}, "ground_state": {"method": "r²SCAN+rVV10", "program": "dft", "energy_above_hull_meV_per_atom": 203, "band_gap_eV": 2.03, "magnetic_order": "none"}, "notes_on_the_results": {"notes": ["The gap with spin–orbit coupling is HSE06's, less the 0.01 eV that the coupling takes from the gap in r²SCAN on this structure.", "The remaining notes are on the crystal's structure and ground state.", "Its volume ends 5% smaller than in the measured structure from which it began. The calculation leaves out thermal and zero-point expansion."]}, "run_times": {"this_property": ["HSE06 single point with band energies (49 atoms, 24 k-points, bands at 4 k-points): 28 s on 32 vCPUs (Intel Xeon).", "r²SCAN single point, 2 runs (49 atoms): 6 s (24 k-points) and 14 s (112 k-points) on 16 vCPUs (AMD EPYC).", "r²SCAN single point with band energies, 2 runs (49 atoms, 24 k-points): 9 s (bands at 31 k-points) and 14 s (bands at 69 k-points) on 16 vCPUs (AMD EPYC).", "r²SCAN+SOC single point with band energies (49 atoms, 24 k-points, with a search for the band edges over many further k-points): 27 s on 16 vCPUs (Intel Xeon).", "Together these used 34 vCPU-minutes.", "Of these, the runs added for a study of the band edges with spin–orbit coupling (methods run: r²SCAN, r²SCAN+SOC) used 19 vCPU-minutes.", "A calculation may also rest on runs that weren't added for it."]}}